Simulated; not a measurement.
{"formula": "Cs2Sc2ZrS6", "space_group": "C2/m", "property": "spin–orbit splittings at the band edges", "method": {"name": "r²SCAN with spin–orbit coupling", "program": "dft", "known_error": "In our tests on 11 semiconductors with no atom heavier than tellurium, r²SCAN's split-off energies were typically 5% under the measured ones (in Carrier and Wei, arXiv:cond-mat/0403409), while its gaps are usually too narrow, and its spin splittings have had only one test against measurement (Sakano et al., arXiv:1205.3005)."}, "notes": ["The bands, and so the gap, were made self-consistent with spin–orbit coupling, with no atom moved.", "The crystal has an inversion, which with time reversal keeps every level twofold, so no band's spins are split.", "Coordinates of k are in the reciprocal axes of the conventional cell.", "The remaining notes are on the crystal's structure and ground state.", "The gap in r²SCAN+rVV10 is typically 20 to 30% too narrow, by our tests."], "values": {"r²SCAN_gap_without_the_coupling_eV": 1.88, "r²SCAN_gap_with_the_coupling_eV": 1.85, "valence_top_at": "Γ", "conduction_bottom_at": "zone-boundary point k = (0, 1, 0)", "valence_spin_splitting_meV": 0, "valence_spin_splitting_coefficient_α_eV_Å": 0, "conduction_spin_splitting_meV": 0, "conduction_spin_splitting_coefficient_α_eV_Å": 0}, "structure": {"cell": {"a": 6.508, "b": 11.279, "c": 8.428, "beta": 105.07}, "sites": [["Cs", "4g", 0, 0.167, 0], ["Sc", "4h", 0, 0.3331, 0.5], ["Zr", "2c", 0, 0, 0.5], ["S", "4i", 0.2739, 0, 0.3264], ["S", "8j", 0.2247, 0.1649, 0.6738]], "relaxed_in": "r²SCAN+rVV10", "starting_structure": "a calculated one from the Alexandria database"}, "ground_state": {"method": "r²SCAN+rVV10", "program": "dft", "energy_above_hull_meV_per_atom": 0, "magnetic_order": "none"}, "notes_on_the_results": {"notes": ["Without the coupling, neither edge is a threefold level that lies clear of the other bands, so no split-off energy is given."]}, "run_times": {"this_property": ["r²SCAN single point, 2 runs (11 atoms): 8 s (30 k-points) and 10 s (144 k-points) on 4 vCPUs.", "r²SCAN single point with band energies (11 atoms, 30 k-points, bands at 76 k-points): 12 s on 16 vCPUs (Intel Xeon).", "r²SCAN single point with band energies, 2 runs (11 atoms, 30 k-points): 6 s (bands at 17 k-points) and 31 s (bands at 47 k-points) on 4 vCPUs.", "r²SCAN+SOC single point with band energies (11 atoms, 30 k-points, with a search for the band edges over many further k-points): 11 s on 16 vCPUs (AMD EPYC).", "Together these used 9.8 vCPU-minutes."]}}